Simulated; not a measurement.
{"formula": "InPuF6", "space_group": "Fm-3m", "property": "refractive index and optical absorption", "method": {"name": "r²SCAN by independent particles, moved to HSE06's gap, without excitons, local fields, phonons or spin–orbit coupling", "program": "dft", "known_error": "We have no test on magnets, and in our tests on 54 other crystals with direct gaps over 1.2 eV, it missed the refractive index measured below the gap by 3% on average."}, "notes": ["Spin–orbit coupling, which is left out, splits a partly filled f shell, and may change the gap and this spectrum markedly.", "The onsets share the error of HSE06's gap. We have no test on such magnets, and in our tests on four magnetic dioxides of actinides HSE06 missed the measured gap by 0.3 eV on average.", "Coordinates of k are in the reciprocal axes of the conventional cell.", "The remaining notes are on the crystal's structure and ground state.", "A partly filled 5f shell has several states in r²SCAN, and a calculation can end in one that is up to 0.1 eV per atom above the lowest, with another gap and another ranking of the magnetic orders.", "r²SCAN puts the filled 5f levels of plutonium too high and the empty ones too low, so the real gap may be much wider than r²SCAN's, as it was by 1.5 to 2 eV in our tests of three dioxides.", "r²SCAN can choose the wrong magnetic order, or give one to a crystal that really has none."], "caution": "Some of these results are doubtful; see the notes after them.", "values": {"refractive_index_at_long_wavelengths": 1.41, "electronic_permittivity": 1.99, "refractive_index_at_589_nm": 1.42, "abbe_number": 50, "onset_of_direct_absorption_at_1_per_μm_eV": 3.79, "onset_above_band_gap_eV": 0.33, "onset_of_direct_absorption_at_10_per_μm_eV": 6.76, "direct_absorption_at_589_nm_per_μm": 0, "efficiency_of_an_ideal_solar_cell_0.5_μm_thick_by_direct_absorption_percent": 0.2}, "structure": {"cell": {"a": 8.732}, "sites": [["In", "4a", 0, 0, 0], ["Pu", "4b", 0.5, 0.5, 0.5], ["F", "24e", 0.2377, 0, 0]], "relaxed_in": "r²SCAN", "starting_structure": "a calculated one from the Alexandria database"}, "ground_state": {"method": "r²SCAN", "program": "dft", "energy_above_hull_meV_per_atom": 97, "magnetic_order": "ferromagnetic", "kind_of_order_is_decided_in_this_method": false}, "notes_on_the_results": {"notes": ["Every transition is moved up by 2.26 eV, which makes the least direct gap 3.47 eV, as in HSE06. That is also its band gap, to within 0.02 eV.", "The transition across r²SCAN's least direct gap, at a point near k = (0.5, 0.5, 0), is forbidden or nearly so: its Kane energy 2|p|²/m is under 0.01 eV. No transition at that point up to 3.0 eV higher has a mean Kane energy of 1 eV.", "Direct absorption that is under 1 per μm, but can still matter in a thick piece, begins at the least direct gap of 3.47 eV.", "Some polarisation reaches 1 per μm at 3.77 eV, and at 4.13 eV all of them do, a spread of 0.36 eV. In between, the strongest absorption falls back to 0.08 per μm, at 3.98 eV.", "Up to 10 eV, the mean ε₂, smoothed by 0.1 eV, has peaks of 0.27 at 4.1 eV, 0.23 at 5.6 eV and 0.88 at 7.2 eV.", "The shift exceeds the gap that it corrects, so the strength of the absorption near the edge is uncertain. Where that absorption is strong, the index is uncertain too, even at long wavelengths. In a magnet one shift for all transitions is crude, and those within an ion's own shell, which colour many such crystals, are missing. Its magnetic order, with its orbitals, has less symmetry than the given structure, and so adds to any difference between polarisations. Domains, or warmth, would average that part out. With Pu, spin–orbit coupling could lower the edge by anything from almost nothing to about 1.2 eV, and no value from this spectrum is corrected for that. If p, d or f levels of Pu form a band edge, spin–orbit coupling mixes them, which can brighten a weak or forbidden transition, though not one that parity forbids, and can shrink the spread between polarisations. r²SCAN misplaces the f levels of Pu, so the transitions from or to them are unreliable.", "The order of its spins splits polarisations that the given structure makes alike, so the spread of the onsets is unsure, and the birefringence may owe something to that order.", "The remaining notes are on the crystal's structure and ground state.", "The ground state's moments on plutonium are the spins alone, without the orbital moments that spin–orbit coupling brings. The real moments on plutonium, and their order, may be quite different, or they may vanish.", "A distortion to a lower symmetry strains the crystal by up to 0.4% and shifts atoms by up to 0.02 Å, which is averaged out in the structure that is given."]}, "run_times": {"this_property": ["HSE06 single point with band energies, 2 runs (8 atoms, 75 k-points, bands at 7 k-points, spin-polarised): 80 s to 1.7 min each on 16 vCPUs.", "PBEsol+U single point, 6 runs (8 atoms, 16 k-points, spin-polarised): 8 to 14 s each on 4 vCPUs (Intel Xeon), summing to 67 s.", "PBEsol+U search for the lowest filling of the orbitals (8 atoms, 16 k-points, spin-polarised, light settings): 72 s on 4 vCPUs (Intel Xeon).", "r²SCAN single point with independent-particle optics, 2 runs (8 atoms, 75 k-points, spin-polarised): 38 s (1 k-point for the optics, 24 empty bands) and 3.0 min (45 empty bands, k·p interpolation between the k-points) on 4 vCPUs (Intel Xeon).", "Together these used 72 vCPU-minutes."]}}